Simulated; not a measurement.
{"series": "Decomposition of Ta(L)4 in the gas", "what_changes": "the ligand L", "about": "These values are gathered from the members' own records, and the series may have further members that aren't given here. A pair of members is compared in the methods that have both. The methods disagree on it if two put it in opposite orders, each by more than any stated margin, and it's otherwise too close to tell if one is within that margin. Signs are counted likewise. A percentage is null where the mean size is within the margin. Agreement between methods doesn't show that they're right.", "quantities": [{"quantity": "log10 of the forward rate per second of the first step of decomposition, or of a ceiling on it, at 300 °C", "methods_and_checks": ["Single points in Gaussian bases in the DFT code, on PBE0-D3(BJ) structures, for the single steps that a search with the learned potential OrbMol-v2 found likeliest. Saddles have transition-state theory's rates, and bonds that break without one a ceiling, from rejoining at every collision. The rates are for 10 Pa of the vapour in 100 Pa of N2, and are forward ones alone, so less is lost where the products rejoin. Surfaces, chains and routes of several steps aren't counted, and can be far faster. Against 5 measured rates of silanes' and aluminium alkyls' eliminations at high pressure, the rates were off by a mean factor of 18.1 in ωB97M-V, 19.8 in PBE0-D3(BJ) and 86.0 in r²SCAN-D4. As free-energy barriers, in ωB97M-V, 8 differences between them of over 0.2 eV (0.68 on average) were 29% off, and 100% had the right sign. So ωB97M-V missed our pass mark (tenfold, with differences under 50% off and 85% right in sign). No transition metal's rate was checked, nor the slowing at low pressure."], "members": [{"member": "TaBr4", "note": "In ωB97M-V at 300 °C the fastest is TaBr4 → TaBr3 + Br, which has only a ceiling. It's for single molecules, with no oligomer counted. Its own record has doubts.", "ωB97M-V": -15.8, "PBE0-D3(BJ)": -16.9, "r²SCAN-D4": -17.5, "ωB97M(2)": -17.2, "CCSD(T)": -16.8}, {"member": "TaCl4", "note": "In ωB97M-V at 300 °C the fastest is TaCl4 → TaCl3 + Cl, which has only a ceiling. It's for single molecules, with no oligomer counted. Its own record has doubts.", "ωB97M-V": -21.8, "PBE0-D3(BJ)": -23.0, "r²SCAN-D4": -23.2, "ωB97M(2)": -22.0, "CCSD(T)": -21.1}, {"member": "TaI4", "note": "In ωB97M-V at 300 °C the fastest is TaI4 → TaI3 + I, which has only a ceiling. It's for single molecules, with no oligomer counted.", "ωB97M-V": -9.5, "PBE0-D3(BJ)": -11.2, "r²SCAN-D4": -11.2, "ωB97M(2)": -11.8, "CCSD(T)": -11.3}], "agreement": {"margin": 0.5, "all methods": {"on_each_member's_sign": {"agree": 3, "disagree": 0}, "on_each_pair's_order": {"agree": 3, "disagree": 0}}, "PBE0-D3(BJ) against ωB97M-V": {"on_each_member's_sign": {"agree": 3, "disagree": 0}, "on_each_pair's_order": {"agree": 3, "disagree": 0}, "mean_difference": -1.33, "mean_absolute_difference_as_percent_of_the_mean_size": 8.5, "mean_absolute_difference_in_changes_between_members_as_percent_of_their_mean_size": 4.9}, "r²SCAN-D4 against ωB97M-V": {"on_each_member's_sign": {"agree": 3, "disagree": 0}, "on_each_pair's_order": {"agree": 3, "disagree": 0}, "mean_difference": -1.6, "mean_absolute_difference_as_percent_of_the_mean_size": 10.2, "mean_absolute_difference_in_changes_between_members_as_percent_of_their_mean_size": 2.4}, "ωB97M(2) against ωB97M-V": {"on_each_member's_sign": {"agree": 3, "disagree": 0}, "on_each_pair's_order": {"agree": 3, "disagree": 0}, "mean_difference": -1.3, "mean_absolute_difference_as_percent_of_the_mean_size": 8.3, "mean_absolute_difference_in_changes_between_members_as_percent_of_their_mean_size": 17.1}, "CCSD(T) against ωB97M-V": {"on_each_member's_sign": {"agree": 3, "disagree": 0}, "on_each_pair's_order": {"agree": 3, "disagree": 0}, "mean_difference": -0.7, "mean_absolute_difference_as_percent_of_the_mean_size": 7.4, "mean_absolute_difference_in_changes_between_members_as_percent_of_their_mean_size": 20.3}}}]}